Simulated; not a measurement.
{"formula": "Y2Ru2Si2C", "space_group": "C2/m", "property": "Mössbauer parameters", "of": {"nucleus": "99Ru"}, "method": {"name": "r²SCAN", "program": "dft", "known_error": "In our tests its isomer shifts missed 11 measured ones by 0.06 mm/s on average, of a range of 1.9."}, "notes": ["The parameters are for atoms at rest. Velocities are for the γ ray of 89.4 keV. The coupling is eQVzz, for the excited level's tabulated quadrupole moment Q of +231 mb (Stone, IAEA, INDC(NDS)-0833, 2021).", "The isomer shift is against Ru metal, from the density at the nucleus by a straight line that is fitted to the measured shifts of 11 sites. Four of those are complex ions, which we calculated in salts of our own choice. We haven't compared this nucleus's calculated couplings with measured ones."], "structure": {"cell": {"a": 10.899, "b": 4.033, "c": 6.868, "beta": 128.9}, "sites": [["Y", "4i", 0.4371, 0, 0.1711], ["Ru", "4i", 0.2048, 0, 0.3085], ["Si", "4i", 0.1545, 0, 0.6058], ["C", "2a", 0, 0, 0]], "relaxed_in": "r²SCAN", "starting_structure": "a calculated one, made by putting other elements into a structure from the Materials Project or the Crystallography Open Database and relaxing it with the learned potential PET-OMat"}, "values": {"sites": {"Ru": {"isomer_shift_mm_per_s": -0.08, "quadrupole_coupling_mm_per_s": -0.22, "Vzz_1e21_V_per_m2": -2.9, "asymmetry": 0.78, "Vzz_axis": "towards a neighbouring C"}}}, "ground_state": {"method": "r²SCAN", "program": "dft", "energy_above_hull_meV_per_atom": 0, "magnetic_order": "none"}, "notes_on_the_results": {"notes": ["By Löwdin's projections, Ru's d orbitals hold 7.33 electrons, and dxy + dx²−y² − (dxz + dyz)/2 − dz² is +0.27, with z along the axis of Vzz. These counts move charge from anions to cations, so they compare only between sites with like neighbours, and to about 0.03 electron. A positive imbalance makes Vzz more positive, but uneven p orbitals, which aren't counted, often outweigh it."]}, "run_times": {"this_property": ["r²SCAN single point with electric field gradients, 2 runs (7 atoms): 16 s (1,792 k-points) and 27 s (3,200 k-points) on 16 vCPUs (AMD EPYC).", "r²SCAN single point (7 atoms, 720 k-points): 29 s on 4 vCPUs (AMD EPYC).", "Together these used 13 vCPU-minutes."]}}